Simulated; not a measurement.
{"formula": "Li3LaAs2", "space_group": "P-3m1", "property": "dielectric response", "method": {"name": "r²SCAN perturbation theory, at 0 K", "program": "dft", "known_error": "In our tests against measurements, in r²SCAN, electronic permittivities of main-group and closed-shell compounds were typically 4% too high (65 crystals), and static ones from 20 to 40 were 16% off (20, mostly measured at room temperature)."}, "notes": ["In our tests on crystals that have gaps under 1.5 eV and no Pb or Bi, the electronic permittivity was up to 40% off.", "The indices and the reflectance, at normal incidence, hold well below the gap and above the vibrations, and the polarisability is by Clausius and Mossotti's relation. A single permittivity is a mean over directions, and the single index and the reflectance follow from the mean electronic permittivity. The principal indices are listed lowest first, and the birefringence is their spread.", "Tensors have x along a and y in the plane of a and b, and a Born tensor is that of the atom at its site's listed position, with a row for each direction of the field. An element's sites are numbered in the structure's order.", "The listed frequencies are harmonic, at Γ and transverse, with each degenerate set given once. Stability away from Γ wasn't calculated."], "caution": "Some of these results are doubtful; see the notes after them.", "values": {"static_permittivity": 27.2, "electronic_permittivity": 10.7, "ionic_permittivity": 16.6, "refractive_index": 3.27, "principal_refractive_indices": [3.264, 3.272, 3.272], "birefringence": 0.008, "reflectance_below_the_gap": 0.283, "electronic_polarisability_Å3_per_formula_unit": 21.1, "static_permittivity_tensor": [[26.4, 0, 0], [0, 26.4, 0], [0, 0, 28.8]], "electronic_permittivity_tensor": [[10.7, 0, 0], [0, 10.7, 0], [0, 0, 10.7]], "born_charges_e": [{"site": "Li1", "mean": 1.46, "tensor": [[1.39, 0, 0], [0, 1.39, 0], [0, 0, 1.62]]}, {"site": "Li2", "mean": 0.8, "tensor": [[0.68, 0, 0], [0, 0.68, 0], [0, 0, 1.04]]}, {"site": "La", "mean": 3.98, "tensor": [[4.32, 0, 0], [0, 4.32, 0], [0, 0, 3.29]]}, {"site": "As", "mean": -3.52, "tensor": [[-3.53, 0, 0], [0, -3.53, 0], [0, 0, -3.5]]}], "infrared_active_frequencies_cm-1": [107, 124, 197, 271, 339, 410], "permittivity_that_each_adds": [6.01, 5.4, 4.44, 0.07, 0.59, 0.05], "other_optical_frequencies_cm-1": [116, 167, 324, 385], "highest_polar_longitudinal_frequency_cm-1": 412}, "structure": {"cell": {"a": 4.348, "c": 7.061}, "sites": [["Li", "1a", 0, 0, 0], ["Li", "2d", "1/3", "2/3", 0.1385], ["La", "1b", 0, 0, 0.5], ["As", "2d", "1/3", "2/3", 0.7608]], "relaxed_in": "r²SCAN", "starting_structure": "a calculated one from the Materials Project"}, "ground_state": {"method": "r²SCAN", "program": "dft", "energy_above_hull_meV_per_atom": 0, "magnetic_order": "none"}, "notes_on_the_results": {"notes": ["The k-mesh may be coarse for the vibrations. It wasn't refined further, since a small error in their forces would change the static permittivity by under 4%.", "The least direct gap is only 1.21 eV in r²SCAN, whose gaps are usually too narrow, so the electronic permittivity and the figures that grow with it may be too large. In our tests r²SCAN's ε∞ was 7% above measurement in GaAs, but 29% in Cu₂O, whose band edge has d states.", "Of the 16.6 that the ions add to the mean permittivity, 6.01 comes from the vibration at 107 cm⁻¹ (kinetic energy 55% La and 39% As), 5.40 from that at 124 cm⁻¹ (48% As and 42% La) and 4.44 from that at 197 cm⁻¹ (90% Li). The polar vibrations' mean frequency, weighted by what each adds and taken over inverse squares, is 129 cm⁻¹.", "The lowest optical vibration's kinetic energy is 55% La and 39% As, and the highest one's 98% Li.", "The structure's symmetry forbids piezoelectricity.", "The remaining notes are on the crystal's structure and ground state.", "At its size, the gap in r²SCAN is typically 20 to 40% too narrow, by our tests, and can be under half the real one."]}, "run_times": {"this_property": ["r²SCAN DFPT Γ-point phonons, permittivity and Born charges with their ground state (6 atoms, 240 k-points, 756-point k-mesh for the density and further k-points of its own for the field's response): 28 s on 16 vCPUs (AMD EPYC)."]}}